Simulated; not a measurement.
{"formula": "BaYb2Si3O10", "space_group": "P2_1/m", "property": "band gap and magnetic moments under pressure", "method": {"name": "r²SCAN, from cells of slightly less and more volume with the shape and atoms relaxed, at 0 K", "program": "dft", "known_error": "In our tests of r²SCAN on nine mostly stiff crystals without moments, the gap's dE/d ln V was on average 1.0 eV from the measured one and its dE/dP 7 meV per GPa, though a soft crystal's error per GPa can be many times that, and those tests say nothing of a magnet's slopes."}, "notes": ["The slopes leave out spin–orbit coupling, which can change them.", "The remaining notes are on the crystal's structure and ground state.", "r²SCAN binds trivalent Yb too weakly, by about 0.6 eV for each Yb atom beyond its usual error, and divalent YbCl₂ by 0.4, in our tests against measurement. It also puts Yb's filled 4f levels too high, which narrows the gap of a compound of divalent Yb or closes it.", "Beside the open 4f shell of trivalent Ce, Eu or Yb, the gap in r²SCAN usually opens at the 4f levels, and was 4 to 8 times too narrow in our tests on five oxides.", "With spin–orbit coupling a gap in r²SCAN is usually too narrow, so it needn't be nearer the real one than the gap without.", "r²SCAN can choose the wrong magnetic order, or give one to a crystal that really has none."], "caution": "Some of these results are doubtful; see the notes after them.", "structure": {"cell": {"a": 5.387, "b": 12.106, "c": 6.797, "beta": 106.64}, "sites": [["Ba", "2e", 0.2392, 0.25, 0.4829], ["Yb", "4f", 0.1557, 0.5998, 0.18], ["Si", "2e", 0.4197, 0.25, 0.0143], ["Si", "4f", 0.3047, 0.5589, 0.7107], ["O", "2e", 0.1248, 0.25, 0.8666], ["O", "2e", 0.6349, 0.25, 0.8908], ["O", "4f", 0.1038, 0.5486, 0.8515], ["O", "4f", 0.1596, 0.6195, 0.4973], ["O", "4f", 0.4379, 0.0574, 0.6909], ["O", "4f", 0.453, 0.1422, 0.1653]], "relaxed_in": "r²SCAN", "starting_structure": "a measured one from the Crystallography Open Database"}, "values": {"gap_slope_with_pressure_meV_per_GPa": 11.2, "gap_slope_with_log_volume_eV": -1.17, "least_direct_gap_slope_with_log_volume_eV": -1.25, "log_moment_slope_with_log_volume": -0.02, "hydrostatic_bulk_modulus_GPa": 104}, "ground_state": {"method": "r²SCAN", "program": "dft", "energy_above_hull_meV_per_atom": 0, "band_gap_eV": 0.96, "band_gap_with_spin_orbit_eV": 0.82, "magnetic_order": "antiferromagnetic"}, "notes_on_the_results": {"notes": ["With 2% less and more volume (steps of 0.02 in ln V), and the shape and atoms relaxed, in the same magnetic order, the pressure changes by +2.16 and −2.00 GPa, which is a bulk modulus of 104 GPa. Each 1% of volume changes a by 0.31%, b by 0.44% and c by 0.22%, and the angles too.", "The r²SCAN gap changes by +21 meV when squeezed and by −25 meV when stretched, so dE/d ln V is −1.17 eV and dE/dP is 11.2 meV per GPa.", "The least direct gap changes by +23 meV when squeezed and by −27 meV when stretched, so its dE/d ln V is −1.25 eV and its dE/dP is 12.0 meV per GPa.", "The integral of the spin density's size, which is 0.13 μB per atom, changes by +0.03% when squeezed and by −0.05% when stretched, so d ln m/d ln V is −0.02.", "Its elastic constants didn't settle whether the structure is mechanically stable, and these results are for it with its symmetry kept."]}, "run_times": {"this_property": ["r²SCAN relaxation in a fixed cell, 7 runs (32 atoms, 105 k-points, spin-polarised): from 6.5 min (3 steps) to 33 min (8 steps) on 16 vCPUs, summing to 1.9 h.", "r²SCAN single point with band energies, 3 runs (32 atoms, 105 k-points, bands at 38 k-points, spin-polarised): 51 s to 2.1 min each on 16 vCPUs, summing to 4.7 min.", "Together these used 32 vCPU-hours."]}}